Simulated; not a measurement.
{"formula": "Zn8Se7S", "space_group": "F-43m", "property": "point defect", "of": {"defect": "Fe on Zn's site", "site": ["Zn", "16e", 0.6216, 0.6216, 0.6216]}, "method": {"name": "r²SCAN supercell at one k-point, searched from several starting structures in PBEsol, corrected for its size, and set against HSE06's band edges, with the energies of the states that are stable or nearly so from a larger supercell of 128 atoms", "program": "VASP 6.6.1, with our DFT code for the band edges and the permittivity, and pydefect 0.10.1 for the correction", "known_error": "Twenty-nine levels of Ti to Cu, nearly all in tetrahedral semiconductors, were 0.2 eV from measured ones on average, but both in gaps of over 3.5 eV were 0.8 too high; formation energies were 0.5 eV off for Schottky and Frenkel pairs, nearly all in halides, and a like calculation of neutral oxygen vacancies was 0.8 eV off; those tests had no larger supercell."}, "notes": ["Where Fe has a partly filled d or f shell, its levels are less sure, since r²SCAN misplaces such a shell.", "The remaining notes are on the crystal's structure and ground state.", "The gap in r²SCAN is typically 20 to 30% too narrow, by our tests."], "caution": "Some of these results are doubtful; see the notes after them.", "values": {"host_band_gap_eV": 2.47, "stable_charges": [1, 0, -1], "transition_levels": [{"charges": "+1/0", "above_valence_band_eV": 0.71, "below_conduction_band_eV": 1.76}, {"charges": "0/-1", "above_valence_band_eV": 2.37, "below_conduction_band_eV": 0.1}], "formation_energy_with_fermi_level_at_valence_band_top_eV": {"+1": -0.4, "0": 0.31, "-1": 2.68}, "formation_energy_with_fermi_level_in_mid_gap_eV": 0.31, "growth_for_these_energies": {"favours_the_defect": "most", "chemical_potentials_from_elements_at_0_K_eV": {"Fe": 0.0, "Zn": -0.86}, "in_equilibrium_with": ["solid ZnSe from the Materials Project", "solid FeS from the Materials Project"]}, "unpaired_electrons": {"+1": 5, "0": 4, "-1": 3}, "capture_of_a_carrier": {"charge_before": 1, "captures": "electron", "zero_phonon_line_eV": 1.76, "relaxation_energy_eV": 0.22, "mean_phonon_energy_meV": 25, "huang_rhys_factor": 8.8, "classical_barrier_to_nonradiative_capture_eV": 2.7, "emission_peak_if_radiative_eV": 1.54, "emission_width_at_300_K_eV": 0.26}}, "structure": {"cell": {"a": 11.264}, "sites": [["Zn", "16e", 0.1252, 0.1252, 0.1252], ["Zn", "16e", 0.6216, 0.6216, 0.6216], ["Se", "4a", 0, 0, 0], ["Se", "24g", 0.5006, 0.25, 0.25], ["S", "4b", 0.5, 0.5, 0.5]], "relaxed_in": "r²SCAN", "starting_structure": "an ordered model of a disordered alloy, made by putting other elements into a structure from the Materials Project or the Crystallography Open Database and relaxing it with the learned potential PET-OMat"}, "ground_state": {"method": "r²SCAN", "program": "our DFT code", "energy_above_hull_meV_per_atom": 5, "magnetic_order": "none"}, "notes_on_the_results": {"notes": ["Charges from +2 to −2 were calculated, in a supercell of 64 atoms whose images lie 11.3 Å apart. There, at one mean-value k-point, away from Γ, VASP relaxed 51 defect structures with PBEsol, and then, with r²SCAN, the best at each charge that the defect held. A relaxation stops, often at its first step in the second functional, once it is predicted to gain under 4 meV more in the first or 8 meV in the second, and that gain is counted. One that runs out of steps may have up to 50 meV left. The size correction (after Kumagai and Oba) uses a static permittivity of 9.4. Each of two sites of Zn had its own search through the charges. The numbers here are for the site Zn2, on which the defect costs least in r²SCAN, to within 0.1 eV, in mid-gap.", "Aligned by the mean electrostatic potential, HSE06's valence-band top lies 0.34 eV below r²SCAN's, and its conduction-band bottom 0.22 eV above r²SCAN's, whose gap is 1.91 eV with the supercell's settings. Unless it is said below, a deep level stays put while those edges move, so its depth changes by that edge's shift.", "With r²SCAN, VASP also relaxed the states that are stable or nearly so in a larger supercell, of 128 atoms whose images lie 15.9 Å apart, and corrected them likewise. That changed their energies by +0.01 eV at +1, 0.00 eV at 0 and +0.01 eV at −1. The results include those changes, while the structures, the relaxation that follows a capture and any other state's energy are the first cell's. Counting from the valence-band top, the first cell alone gave (+1/0) at 0.73 eV; (0/−1) at 2.36 eV.", "At a charge of 0, with four unpaired electrons and 94% of the atoms' spin on one Fe, it has 1 S at 2.36 Å and 3 Se at 2.48 Å, where Zn had 1 S at 2.37 Å and 3 Se at 2.46 Å. At a charge of −1, with three unpaired electrons and 98% of the atoms' spin on one Fe, it has 1 S at 2.32 Å and 3 Se at 2.46 Å, where Zn had 1 S at 2.37 Å and 3 Se at 2.46 Å. At a charge of +1, with five unpaired electrons and 83% of the atoms' spin on one Fe, it has 1 S at 2.33 Å and 3 Se at 2.43 Å, where Zn had 1 S at 2.37 Å and 3 Se at 2.46 Å.", "These energies put the crystal 5 meV per atom above its competing phases of other formulas, which is within the functional's error, so it is taken as level with them, which narrows the chemical potentials' range or fixes them.", "At a charge of +1 the defect can capture an electron from the conduction-band bottom, which frees 1.76 eV. The atoms then move, by 1.3 amu^½ Å in mass-weighted distance, and give 0.22 eV to phonons, so the emission peaks at 1.54 eV. Of that relaxation, 0.08 eV is the correction for the cell's size, mostly for the ions' polarisation beyond it. The motion and its forces are only those within the cell. By the forces that set off that motion, the phonons' mean energy is 25 meV, and so the Huang–Rhys factor is 8.8. That makes the band 0.17 eV wide at half its height in the cold, and 0.26 eV at 300 K. The two states' parabolas cross 2.7 eV up, which is the classical barrier to capture without light. Any error in HSE06's gap passes into these energies. Stiff modes rule the phonons' mean energy, so the Huang–Rhys factor is a lower bound. This isn't the light of a transition within Fe's own d or f shells, which wasn't calculated. In our tests in GaN, this method's emission peaks were 0.15 to 0.9 eV too low.", "The levels on the other site are only for information, and are from r²SCAN's energies in the first supercell, counted from HSE06's valence-band top. On Zn1 it costs 0.04 eV more in mid-gap, and has (+1/0) at 0.84 eV; (0/−1) at 2.43 eV.", "With the Fermi level at the valence-band top, the formation energy is 1.24 eV at a charge of +2 and 8.11 eV at −2. By these runs those charges are never stable, and in a larger cell the defect may not keep them.", "With the Fermi level less than 0.40 eV above the valence-band top its energy is below zero, so it would form until it had pushed the Fermi level back.", "The level (0/−1) lies inside r²SCAN's own conduction band, and would leave the gap if it moved with that edge to HSE06's. The level (0/−1) lies so near the conduction-band bottom that the charge −1 may not be stable. An electron that might trap itself beside it wasn't sought. Only the nearest neighbours are listed, so longer bonds may be left out. An element's sites are numbered in the order in which the structure lists them. HSE06 often makes so wide a gap too narrow, by a few tenths of an eV or, in the widest, by over 2 eV, so levels may lie further from one edge or both than is given, and one just inside the true gap may be missed. The edges' error also passes into the formation energies of charged states, and of those with a shallow or localised carrier."]}, "run_times": {"this_property": ["Our DFT code, r²SCAN single point (16 atoms, 3×3×3 k-mesh): 11 s on 4 vCPUs (AMD EPYC).", "Our DFT code, HSE06 single point with band energies (16 atoms, 3×3×3 k-mesh, bands at 1 k-point): 40 s on 16 vCPUs (AMD EPYC).", "Our DFT code, r²SCAN single point with band energies (16 atoms, 4×4×4 k-mesh, bands at 4 k-points): 17 s on 4 vCPUs (AMD EPYC).", "Our DFT code, r²SCAN DFPT Γ-point phonons, permittivity and Born charges with their ground state (16 atoms, 4×4×4 k-mesh, further k-points of its own for the field's response): 63 s on 16 vCPUs (AMD EPYC).", "pydefect, finite-size charge corrections, 57 runs: 1 to 3 s each on 4 vCPUs, summing to 2.0 min.", "Its runs, timed or not, include those on the perfect crystal, and any on an element, but not those behind its hull of competing phases."]}}